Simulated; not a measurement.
{"formula": "La4YMg3", "space_group": "P4/mmm", "property": "relaxed structure and formation energy", "method": {"name": "r²SCAN", "program": "dft", "known_error": "On alloys and other crystals with few anions or none in our tests, it missed measured formation enthalpies by 0.05 eV per atom and volumes by 1.5% on average. Its competing phases and elements may have used any of our builds. Put on one zero, their energies agreed within 0.13 meV per atom in nine of ten, but about one magnetic run in fifty ended in another state."}, "notes": ["A learned potential took the relaxation's first steps, and DFT finished it. No distortion of lower symmetry was looked for, except any that an order of spins or orbitals brings, so the crystal may be unstable against one.", "The hull is built from a list of measured and predicted phases of these elements, in the same method. Most of those were relaxed by a learned potential and then loosely by DFT, which in a few left the potential's cell as it was.", "In our tests the cohesive energies of 22 transition metals missed by 0.4 eV per atom on average, and a compound carries its elements' errors in proportion.", "The states at the Fermi level are averaged over about 0.1 eV.", "A label such as La1 counts that element's sites, in the structure's order.", "The formation energy is relative to double hcp La, hcp Y (ferromagnetic in r²SCAN, unlike the real metal; the moments lower that metal by about 40 meV per Y atom) and hcp Mg.", "Our list of phases has no other structure of this formula, so none was compared.", "r²SCAN can give a metal moments that are too large, or that the real one lacks, and can choose the wrong order."], "structure": {"cell": {"a": 3.938, "c": 16.907}, "sites": [["La", "2g", 0, 0, 0.1425], ["La", "2g", 0, 0, 0.3812], ["Y", "1c", 0.5, 0.5, 0], ["Mg", "1d", 0.5, 0.5, 0.5], ["Mg", "2h", 0.5, 0.5, 0.2614]], "relaxed_in": "r²SCAN", "before_relaxation": {"source": "a calculated one from the Alexandria database", "space_group": "P4/mmm", "cell": {"a": 3.92, "c": 16.804}, "sites": [["La", "2g", 0, 0, 0.1429], ["La", "2g", 0, 0, 0.3814], ["Y", "1c", 0.5, 0.5, 0], ["Mg", "1d", 0.5, 0.5, 0.5], ["Mg", "2h", 0.5, 0.5, 0.2614]]}}, "values": {"formation_energy_eV_per_atom": -0.075, "energy_above_hull_meV_per_atom": 22, "cohesive_energy_eV_per_atom": 3.2, "band_gap_eV": 0.0, "states_at_fermi_level_per_eV_per_atom": 0.8, "unenhanced_sommerfeld_coefficient_mJ_per_K2_per_mol_of_atoms": 1.89, "density_g_per_cm3": 4.54, "volume_Å3_per_atom": 32.77, "magnetic_order": "antiferromagnetic", "kind_of_order_is_decided_in_this_method": true, "net_moment_μB_per_formula_unit": 0.0, "dimensions_of_bonding": 3, "is_polar": false, "nearest_neighbours_Å": {"La–Mg": 3.43, "La–Y": 3.68}, "neighbours": {"La1": "4 Mg at 3.43 Å, 4 Y at 3.68 Å and 5 La (4 at 3.94 and 1 at 4.03 Å)", "La2": "8 Mg (4 at 3.43 and 4 at 3.44 Å) and 6 La (4 at 3.94, 1 at 4.02 and 1 at 4.03 Å)", "Y": "8 La at 3.68 Å and 4 Y at 3.94 Å", "Mg1": "8 La at 3.43 Å", "Mg2": "8 La (4 at 3.43 and 4 at 3.44 Å)"}, "shortest_distances_of_other_pairs_Å": {"Mg–Mg": 3.94}, "lowest_mixture_of_other_formulas": [{"formula": "LaMg", "space_group": "Pm-3m", "share_of_atoms": 0.667, "formation_energy_eV_per_atom": -0.125, "structure_is_from": "the Materials Project"}, {"formula": "La4Mg", "space_group": "I4/mmm", "share_of_atoms": 0.208, "formation_energy_eV_per_atom": -0.065, "structure_is_from": "the Materials Project"}, {"formula": "Y", "share_of_atoms": 0.125}], "energy_above_that_mixture_meV_per_atom": 22}, "run_times": {"relaxation_and_ground_state": ["The learned potential PET-MAD, first guess at the structure, which DFT may not use (8 atoms): 12 s on 4 vCPUs (AMD EPYC).", "r²SCAN single point, 7 runs (8 atoms): from 9 s (243 k-points, light settings) to 55 s (324 k-points, spin-polarised) on 4 vCPUs (AMD EPYC), summing to 3.1 min.", "r²SCAN single point, 6 runs (16 atoms, spin-polarised): from 9 s (100 k-points, light settings) to 28 s (128 k-points, light settings) on 16 vCPUs (AMD EPYC), summing to 1.8 min.", "r²SCAN relaxation, 2 runs (spin-polarised): 27 s (8 atoms, 243 k-points, 5 steps) and 34 s (16 atoms, 162 k-points, 4 steps) on 16 vCPUs (AMD EPYC).", "r²SCAN single point with band energies (16 atoms, 162 k-points, bands at 77 k-points, spin-polarised): 42 s on 16 vCPUs (AMD EPYC).", "Together these used 69 vCPU-minutes."]}}